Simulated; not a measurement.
{"formula": "MnPtGa", "space_group": "P6_3/mmc", "property": "plasma frequency and Fermi velocity", "method": {"name": "r²SCAN", "program": "The DFT code and BoltzTraP2 26.3.1", "known_error": "In our tests on 28 metals, its plasma frequencies missed the measured ones by 13% in the median and were mostly too high, most of all in the magnets Fe and FeSn, at 1.7 and 2.6 times the measured."}, "notes": ["BoltzTraP2 interpolated the bands from 432 irreducible k-points. The sums over the Fermi surface are at 300 K, without spin–orbit coupling. The plasma frequency is Drude's, unscreened. All electrons are taken to have one mean free path λ, which isn't calculated. Correlations that make electrons heavier are left out.", "These are the figures of the magnetic order that is given, and can change much with that order.", "The remaining notes are on the crystal's structure and ground state.", "r²SCAN can give a metal moments that are too large, or that the real one lacks, and can choose the wrong order.", "r²SCAN's large moments on Mn made several metals' volumes over 5% too large in our tests."], "values": {"plasma_frequency_eV": 6.64, "rms_fermi_velocity_1e5_m_per_s": 9.22, "resistivity_times_mean_free_path_1e-16_ohm_m2": 10.7, "lowest_plasma_frequency_eV": 6.54, "highest_plasma_frequency_eV": 6.84, "resistivity_times_mean_free_path_along_best_axis_1e-16_ohm_m2": 9.67, "resistivity_times_mean_free_path_along_worst_axis_1e-16_ohm_m2": 11.2, "spin_polarisation_of_current_percent": 30}, "structure": {"cell": {"a": 4.323, "c": 5.589}, "sites": [["Mn", "2a", 0, 0, 0], ["Pt", "2c", "1/3", "2/3", 0.25], ["Ga", "2d", "1/3", "2/3", 0.75]], "relaxed_in": "r²SCAN", "starting_structure": "a measured one from the Crystallography Open Database"}, "ground_state": {"method": "r²SCAN", "program": "dft", "energy_above_hull_meV_per_atom": 0, "magnetic_order": "ferromagnetic"}, "notes_on_the_results": {"notes": ["The plasma frequency is 6.54 eV in the ab plane and 6.84 along c, with a root mean square of 6.64.", "The resistivity times λ is 11.2 × 10⁻¹⁶ Ω m² in the ab plane and 9.67 along c, with a harmonic mean of 10.7.", "The mean plasma frequency is 5.35 eV for the majority spin and 3.94 eV for the minority spin, which add in squares. In these sums the two spins have 0.15 and 0.15 states per eV and atom, with root-mean-square velocities of 10.4 and 7.78 × 10⁵ m/s. With one relaxation time, the current's spin polarisation is 30%, in favour of the majority spin."]}, "run_times": {"this_property": ["r²SCAN single point with band energies (6 atoms, 1,296 k-points, bands at 80 k-points, spin-polarised): 22 s on 4 vCPUs (AMD EPYC).", "r²SCAN single point with band energies, 4 runs (6 atoms, 1,296 k-points, spin-polarised): from 12 s (bands at 320 k-points) to 19 s (bands at 432 k-points) on 16 vCPUs (AMD EPYC), summing to 60 s.", "BoltzTraP2, band interpolation and Boltzmann transport, 3 runs (6 atoms, 10 bands): from 9 s (80 irreducible k-points) to 11 s (432 irreducible k-points) on 4 vCPUs (AMD EPYC), summing to 30 s.", "Together these used 19 vCPU-minutes."]}}